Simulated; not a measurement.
{"material": "AlN with Ca on 25% of the cation sites and Ge on 25% of the cation sites, stress-free", "series": ["AlN with 12 Ca on cation sites and 12 X on cation sites, in a cell of 48 formula units, stress-free: the element X changes", "AlN with 12 X on cation sites and 12 Ge on cation sites, in a cell of 48 formula units, stress-free: the element X changes", "AlN with n Ca on cation sites and n Ge on cation sites, in a cell of 48 formula units, stress-free: the number n changes"], "method": "Plane-wave PAW DFT in our DFT code, with static nuclei, in a neutral periodic cell of 48 formula units, Al24Ca12Ge12N48. Structures were searched with the learned potential PET-MAD, which also proposed the steps, and relaxed on r²SCAN+rVV10's forces at the k-point (¼, ¼, ¼). Values in r²SCAN, PBEsol and LDA are each relaxed again in that functional, on its own lattice, and HSE06's are single points on the r²SCAN+rVV10 structures. Energies, gaps and charges are taken on four k-points that include Γ, after a search for lower electronic states, which also tries spin in the main method, and in the others if the gap is narrow. A gap is between the last filled and the first empty level there, a defect's included. The smooth cutoff is centred at 570 eV, or 510 eV in HSE06. The cell's size and c/a are free, and it keeps its hexagonal or cubic shape. The cations are in one fixed quasi-random arrangement. Coordinations are Hoppe's effective ones, with their weighted bond lengths. The layered structure is the wurtzite's own cell, relaxed with each column's mean buckling held at zero, so it needn't be a minimum. Rock salt and zinc blende have a quasi-random arrangement of their own. Two cells' levels are lined up by the mean electrostatic potential at their N atoms. There is no vibrational, surface or interface energy.", "known_errors": ["The checks against measurements give mean differences, for r²SCAN+rVV10 unless another method is named. Our marks were set beforehand. A value's is in brackets, and changes between compositions or stresses have to be within 50% of their size, with 80% going the right way.", "The lattice constant a, against AlScN and GaScN films: 0.8% off on 13 values (mark 1%); the changes are 31% off; 9 of 9 go the right way. This met our marks.", "The ratio c/a, against AlScN, AlBN, GaScN and ZnMgO films: 0.9% off on 20 values (mark 1.5%); the changes are 33% off; 12 of 12 go the right way. This met our marks.", "The HSE06 gap, against AlScN, AlBN, AlYN and ZnMgO films: 12% off on 13 values (mark 10%); the changes are 39% off; 7 of 8 go the right way. This missed our marks.", "The dopant's share past which rock salt is lower than wurtzite, against where it first appears in films: 33% off on 4 values (mark 25%). This missed our marks. It's 49% against 35 to 40% in AlScN, 37% against 58% in ZnMgO, and 19% against 30% in AlCrN.", "Other dopants weren't checked, nor the effects of vacancies or strain.", "VASP's r²SCAN+rVV10 differs by 1% on 7 energies (of 339 meV per formula unit on average).", "In undoped crystals, on 33 energies (of 350 meV per formula unit on average), the differences from the RPA are 3% for r²SCAN+rVV10, 5% for r²SCAN, 9% for PBEsol, 6% for LDA and 4% for HSE06.", "A doped cell's stress-free phases are searched twice, the second time harder. So a lower form may remain.", "Another quasi-random arrangement of the dopants changed 36 energies between phases by 5% on average, and 27 meV per formula unit at most."], "doubts": ["Some of these results are doubtful; see the notes after them."], "energy_over_the_wurtzite_phase_meV_per_formula_unit": {"layered hexagonal (held flat)": {"r²SCAN+rVV10": 297.2, "r²SCAN": 307.2, "PBEsol": 249.2, "LDA": 245.2, "HSE06": 303.4, "methods_agree_on_the_sign": "yes"}, "rock salt": {"r²SCAN+rVV10": 361.7, "PBEsol": 294.5, "LDA": 283.0, "HSE06": 386.2, "methods_agree_on_the_sign": "yes among these, but there is no value in r²SCAN"}, "zinc blende": {"r²SCAN+rVV10": 100.5, "r²SCAN": 100.2, "PBEsol": 91.1, "LDA": 92.6, "HSE06": 101.7, "methods_agree_on_the_sign": "yes"}}, "lowest_of_these": {"r²SCAN+rVV10": "wurtzite", "r²SCAN": "wurtzite", "PBEsol": "wurtzite", "LDA": "wurtzite", "HSE06": "wurtzite"}, "changes": {"from": "AlN, stress-free", "the layered hexagonal (held flat) phase's energy over the wurtzite phase's, in meV per formula unit": {"r²SCAN+rVV10": 79.8, "r²SCAN": 79.8, "PBEsol": 64.5, "LDA": 64.0, "HSE06": 87.5, "methods_agree_on_the_sign": "yes"}, "the rock salt phase's energy over the wurtzite phase's, in meV per formula unit": {"r²SCAN+rVV10": 60.8, "PBEsol": 85.8, "LDA": 89.0, "HSE06": 95.8, "methods_agree_on_the_sign": "yes among these, but there is no value in r²SCAN"}, "the zinc blende phase's energy over the wurtzite phase's, in meV per formula unit": {"r²SCAN+rVV10": 52.6, "r²SCAN": 51.9, "PBEsol": 46.6, "LDA": 47.5, "HSE06": 49.4, "methods_agree_on_the_sign": "yes"}, "the wurtzite phase's gap, in eV": {"r²SCAN+rVV10": -3.29, "r²SCAN": -3.31, "PBEsol": -2.93, "LDA": -3.07, "HSE06": -3.21, "methods_agree_on_the_sign": "yes"}, "the wurtzite phase's last filled and first empty levels, in eV": {"HSE06": [1.43, -1.78]}}, "phases": {"wurtzite": {"search": "PET-MAD relaxed 51 starts, of which 51 kept this phase, and r²SCAN+rVV10 refined 2.", "r²SCAN+rVV10": {"a_A": 3.279, "c_A": 5.185, "c_over_a": 1.581, "mean_u": 0.3855, "least_and_most_buckling_of_a_column_A": [0.19, 0.82], "volume_per_cation_site_A3": 24.14, "by_element": {"Al": {"coordination": 3.8, "bond_A": 1.903, "bader_charge_e": 2.49}, "Ca": {"coordination": 4.1, "bond_A": 2.285, "bader_charge_e": 1.45}, "Ge": {"coordination": 3.7, "bond_A": 1.87, "bader_charge_e": 2.0}, "N": {"coordination": 3.2, "bond_A": 1.909, "bader_charge_e": -2.11}}}, "r²SCAN": {"a_A": 3.285, "c_A": 5.195}, "PBEsol": {"a_A": 3.285, "c_A": 5.188}, "LDA": {"a_A": 3.257, "c_A": 5.14}, "gap_eV": {"r²SCAN+rVV10": 1.6, "r²SCAN": 1.59, "PBEsol": 1.18, "LDA": 1.35, "HSE06": 2.42}}, "layered hexagonal (held flat)": {"r²SCAN+rVV10": {"a_A": 3.465, "c_A": 4.433, "c_over_a": 1.279, "mean_u": 0.5, "least_and_most_buckling_of_a_column_A": [0.0, 0.0], "volume_per_cation_site_A3": 23.04, "by_element": {"Al": {"coordination": 4.2, "bond_A": 1.957, "bader_charge_e": 2.5}, "Ca": {"coordination": 4.8, "bond_A": 2.282, "bader_charge_e": 1.42}, "Ge": {"coordination": 3.8, "bond_A": 1.911, "bader_charge_e": 2.01}, "N": {"coordination": 3.6, "bond_A": 1.966, "bader_charge_e": -2.11}}}, "r²SCAN": {"a_A": 3.476, "c_A": 4.442}, "PBEsol": {"a_A": 3.475, "c_A": 4.416}, "LDA": {"a_A": 3.446, "c_A": 4.369}, "gap_eV": {"r²SCAN+rVV10": 1.27, "r²SCAN": 1.37, "PBEsol": 0.78, "LDA": 0.84, "HSE06": 2.08}, "last_filled_and_first_empty_levels'_shifts_from_the_wurtzite_phase_eV": {"HSE06": [0.37, 0.03]}}, "rock salt": {"search": "PET-MAD relaxed 67 starts, of which 54 kept this phase, and r²SCAN+rVV10 refined 9.", "r²SCAN+rVV10": {"a_A": 4.375, "volume_per_cation_site_A3": 20.94, "by_element": {"Al": {"coordination": 4.8, "bond_A": 2.005, "bader_charge_e": 2.5}, "Ge": {"coordination": 4.4, "bond_A": 1.946, "bader_charge_e": 1.99}, "Ca": {"coordination": 5.6, "bond_A": 2.371, "bader_charge_e": 1.44}, "N": {"coordination": 4.0, "bond_A": 2.012, "bader_charge_e": -2.11}}}, "PBEsol": {"a_A": 4.36}, "LDA": {"a_A": 4.31}, "gap_eV": {"r²SCAN+rVV10": 2.13, "PBEsol": 1.67, "LDA": 1.83, "HSE06": 2.92}, "last_filled_and_first_empty_levels'_shifts_from_the_wurtzite_phase_eV": {"HSE06": [-0.27, 0.24]}}, "zinc blende": {"search": "PET-MAD relaxed 51 starts, of which 51 kept this phase, and r²SCAN+rVV10 refined 2.", "r²SCAN+rVV10": {"a_A": 4.593, "volume_per_cation_site_A3": 24.22, "by_element": {"Al": {"coordination": 3.8, "bond_A": 1.903, "bader_charge_e": 2.48}, "Ge": {"coordination": 3.8, "bond_A": 1.886, "bader_charge_e": 1.99}, "Ca": {"coordination": 3.9, "bond_A": 2.254, "bader_charge_e": 1.43}, "N": {"coordination": 3.3, "bond_A": 1.917, "bader_charge_e": -2.09}}}, "r²SCAN": {"a_A": 4.602}, "PBEsol": {"a_A": 4.599}, "LDA": {"a_A": 4.559}, "gap_eV": {"r²SCAN+rVV10": 1.49, "r²SCAN": 1.49, "PBEsol": 1.1, "LDA": 1.27, "HSE06": 2.28}, "last_filled_and_first_empty_levels'_shifts_from_the_wurtzite_phase_eV": {"HSE06": [0.2, 0.06]}}}, "r²SCAN+rVV10_structure_of_the_wurtzite_phase": {"cell_A": [[9.838, 0.0, 0.0], [0.0, 11.36, 0.0], [0.0, 0.0, 10.369]], "fractional_positions": {"Al": "0.9981 0.9975 0.9982; 0.1697 0.2467 0.9968; 0.9892 0.0071 0.4987; 0.1553 0.2554 0.5048; 0.9870 0.1742 0.7474; 0.1459 0.4098 0.7440; 0.9858 0.6601 0.2560; 0.9962 0.5007 0.5091; 0.9952 0.6567 0.7443; 0.3362 0.1705 0.2580; 0.5057 0.4200 0.2568; 0.5004 0.2539 0.4971; 0.5080 0.9250 0.2631; 0.5208 0.9083 0.7525; 0.8295 0.2596 0.9876; 0.6730 0.9992 0.4996; 0.8369 0.2484 0.5070; 0.6705 0.1684 0.7431; 0.8325 0.4193 0.7445; 0.6706 0.4981 0.0070; 0.8226 0.9161 0.2673; 0.6700 0.4995 0.5048; 0.8334 0.7535 0.5027; 0.6773 0.6635 0.7465", "Ca": "0.9917 0.1645 0.2312; 0.1650 0.4166 0.2435; 0.1580 0.9166 0.2289; 0.1449 0.9124 0.7591; 0.3567 0.0013 0.9888; 0.3340 0.9985 0.4943; 0.3338 0.1650 0.7301; 0.5141 0.4084 0.7548; 0.3295 0.4910 0.9932; 0.3360 0.6793 0.7416; 0.7038 0.0073 0.0091; 0.8352 0.7546 0.9951", "Ge": "0.9936 0.4949 0.9919; 0.1701 0.7430 0.0124; 0.1404 0.7537 0.5029; 0.5082 0.2555 0.0061; 0.5066 0.7446 0.9976; 0.3380 0.6593 0.2580; 0.3248 0.4870 0.5141; 0.5155 0.7526 0.5059; 0.6634 0.1699 0.2588; 0.8227 0.4200 0.2511; 0.6665 0.6679 0.2596; 0.8377 0.9246 0.7349", "N": "0.9470 0.9820 0.1656; 0.1912 0.2356 0.1722; 0.9953 0.1710 0.4504; 0.1577 0.4249 0.4606; 0.9719 0.0228 0.6736; 0.1328 0.2579 0.6846; 0.9960 0.1664 0.9430; 0.1311 0.4020 0.9340; 0.9623 0.5090 0.1765; 0.1632 0.7071 0.1958; 0.9887 0.6591 0.4390; 0.1324 0.9043 0.4522; 0.9891 0.4987 0.6904; 0.1356 0.7312 0.6711; 0.0284 0.6491 0.9311; 0.1544 0.9002 0.9890; 0.3615 0.0112 0.2265; 0.5078 0.2533 0.2035; 0.3276 0.2017 0.4415; 0.5029 0.4241 0.4478; 0.3552 0.9671 0.7204; 0.5294 0.2355 0.6647; 0.3468 0.2041 0.9429; 0.5284 0.4086 0.9768; 0.3628 0.5108 0.2130; 0.5058 0.7507 0.1971; 0.3359 0.6715 0.4481; 0.5311 0.8983 0.4391; 0.3108 0.4834 0.6896; 0.5395 0.7535 0.6775; 0.3365 0.6881 0.9628; 0.5449 0.8859 0.9333; 0.6660 0.0086 0.2281; 0.7996 0.2719 0.1761; 0.6720 0.1713 0.4390; 0.8325 0.4171 0.4352; 0.6741 0.0005 0.6869; 0.8280 0.2584 0.6924; 0.6672 0.1898 0.9286; 0.8311 0.4252 0.9356; 0.6673 0.5086 0.2016; 0.8219 0.7490 0.2210; 0.6662 0.6618 0.4414; 0.8315 0.9150 0.4499; 0.6953 0.5141 0.6782; 0.8367 0.7515 0.6906; 0.6430 0.6448 0.9319; 0.8727 0.9223 0.9013"}}, "notes_on_the_results": {"doubts": ["In r²SCAN, the rock salt phase distorted past our own limit of 0.40 Å rms. It ended 0.41 Å rms from that lattice's sites."]}, "run_times": ["one phase's search with PET-MAD, and its r²SCAN+rVV10 relaxations in our DFT code, 6 runs (96 atoms): 134 to 1,113 s each on 8 vCPUs (AMD EPYC 9755, Intel Xeon, Intel Xeon 6975P-C, Intel Xeon Platinum 8488C).", "one route's r²SCAN+rVV10 relaxations and elastic bands in our DFT code, with starts and steps from PET-MAD (96 atoms): 859 s on 8 vCPUs (AMD EPYC 9755).", "r²SCAN+rVV10 single points in our DFT code, with a search for lower electronic states and Bader charges (96 atoms): 789 s on 8 vCPUs (AMD EPYC 9755).", "the phases, bands and saddle relaxed again in r²SCAN, in our DFT code, with steps from PET-MAD (96 atoms): 1,237 s on 8 vCPUs (AMD EPYC 9755).", "r²SCAN single points in our DFT code, with a search for lower electronic states (96 atoms): 166 s on 8 vCPUs (AMD EPYC 9755).", "the phases, bands and saddle relaxed again in PBEsol, in our DFT code, with steps from PET-MAD (96 atoms): 544 s on 8 vCPUs (AMD EPYC 9755).", "PBEsol single points in our DFT code, with a search for lower electronic states (96 atoms): 85 s on 8 vCPUs (AMD EPYC 9755).", "the phases, bands and saddle relaxed again in LDA, in our DFT code, with steps from PET-MAD (96 atoms): 448 s on 8 vCPUs (AMD EPYC 9755).", "LDA single points in our DFT code, with a search for lower electronic states (96 atoms): 74 s on 8 vCPUs (AMD EPYC 9755).", "HSE06 single points in our DFT code, with a search for lower electronic states (96 atoms): 65 s on one H100."]}